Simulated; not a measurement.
{"formula": "TlGa2I3", "space_group": "I4/mmm", "property": "effective masses", "method": {"name": "r²SCAN+rVV10 without spin–orbit coupling or phonons, as the bare bands' conductivity masses, averaged over each edge's carriers at 300 K", "program": "The DFT code and BoltzTraP2 26.3.1", "known_error": "Without spin–orbit coupling, masses in compounds of Tl, Pb, Bi, Po or At can be far off, and in our tests on two lead chalcogenides were about four times the measured ones or more."}, "notes": ["A carrier's mass is the harmonic mean over directions.", "The distance to the next band is the least at one k-point, among the states within 0.1 eV of the edge.", "Spin–orbit coupling on its heavy atoms can change the masses markedly.", "Coordinates of k are in the reciprocal axes of the conventional cell.", "The remaining notes are on the crystal's structure and ground state.", "Without spin–orbit coupling, the gap in r²SCAN+rVV10 of a halide of Tl or Pb is typically about 10% too narrow.", "With spin–orbit coupling a gap in r²SCAN+rVV10 is usually too narrow, so it needn't be nearer the real one than the gap without."], "structure": {"cell": {"a": 4.731, "c": 19.975}, "sites": [["Tl", "2a", 0, 0, 0], ["Ga", "4e", 0, 0, 0.3318], ["I", "2b", 0, 0, 0.5], ["I", "4e", 0, 0, 0.1733]], "relaxed_in": "r²SCAN+rVV10", "starting_structure": "a calculated one from the Alexandria database"}, "values": {"electron_mass_mₑ": 0.35, "electron_masses_by_direction_mₑ": {"in the ab plane": 0.34, "along c": 0.38}, "electron_density_of_states_mass_mₑ": 0.87, "effective_density_of_conduction_states_at_300_K_per_cm3": 2e+19, "conduction_bottom_at": "zone-boundary point k = (0.5, 0, 0.5)", "distance_to_the_next_conduction_band_eV": 0.26, "hole_mass_mₑ": 0.31, "hole_masses_by_direction_mₑ": {"in the ab plane": 0.31, "along c": 0.3}, "hole_density_of_states_mass_mₑ": 0.8, "effective_density_of_valence_states_at_300_K_per_cm3": 1.8e+19, "valence_top_at": "zone-boundary point k = (0.5, 0, 0.5)", "distance_to_the_next_valence_band_eV": 0.24}, "ground_state": {"method": "r²SCAN+rVV10", "program": "dft", "energy_above_hull_meV_per_atom": 137, "magnetic_order": "none"}, "run_times": {"this_property": ["r²SCAN+rVV10 single point with band energies, 2 runs (6 atoms, 75 k-points): 17 s (bands at 30 k-points) and 17 s (bands at 96 k-points) on 4 vCPUs (Intel Xeon).", "r²SCAN+rVV10 single point with band energies, 4 runs (6 atoms, 75 k-points): from 5 s (bands at 204 k-points) to 23 s (bands at 320 k-points) on 16 vCPUs, summing to 43 s.", "BoltzTraP2, band interpolation and Boltzmann transport (6 atoms, 4 bands, 497 irreducible k-points): 11 s on 4 vCPUs (Intel Xeon).", "Together these used 14 vCPU-minutes."]}}